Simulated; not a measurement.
{"formula": "SrZrO3", "space_group": "Pnma", "property": "point defect", "of": {"defect": "Cl on O's site", "site": ["O", "4c", 0.4814, 0.25, 0.5744]}, "method": {"name": "r²SCAN supercell at one k-point, searched from several starting structures in PBEsol, corrected for its size, and set against HSE06's band edges, with the energies of the states that are stable or nearly so from a larger supercell of 200 atoms", "program": "VASP 6.6.1, with our DFT code for the band edges and the permittivity, and pydefect 0.10.1 for the correction", "known_error": "Twenty donors' levels were 0.15 eV from measured ones on average, but the seven deeper than 0.1 eV were 0.4 off and the worst 1.4; formation energies were 0.5 eV off for Schottky and Frenkel pairs, nearly all in halides, and a like calculation of neutral oxygen vacancies was 0.8 eV off; those tests had no larger supercell."}, "notes": ["Only the nearest neighbours are listed, so longer bonds may be left out. An element's sites are numbered in the order in which the structure lists them. HSE06 often makes so wide a gap too narrow, by a few tenths of an eV or, in the widest, by over 2 eV, so levels may lie further from one edge or both than is given, and one just inside the true gap may be missed. The edges' error also passes into the formation energies of charged states, and of those with a shallow or localised carrier.", "The remaining notes are on the crystal's structure and ground state.", "The gap in r²SCAN is typically 20 to 30% too narrow, by our tests."], "caution": "Some of these results are doubtful; see the notes after them.", "values": {"host_band_gap_eV": 5.31, "stable_charges": [1, 0], "further_charges_may_be_stable": true, "transition_levels": [{"charges": "+1/0", "above_valence_band_eV": 5.3, "below_conduction_band_eV": 0.01, "kind": "shallow donor"}], "formation_energy_with_fermi_level_at_valence_band_top_eV": {"+1": -2.17, "0": 3.14}, "formation_energy_with_fermi_level_in_mid_gap_eV": 0.49, "growth_for_these_energies": {"favours_the_defect": "most", "chemical_potentials_from_elements_at_0_K_eV": {"Cl": -3.65, "O": -5.44}, "in_equilibrium_with": ["solid SrCl₂ from the Materials Project", "solid ZrO (structure by analogy)"]}}, "structure": {"cell": {"a": 5.839, "b": 8.209, "c": 5.794}, "sites": [["Sr", "4c", 0.0303, 0.25, 0.4933], ["Zr", "4a", 0, 0, 0], ["O", "4c", 0.4814, 0.25, 0.5744], ["O", "8d", 0.2147, 0.5393, 0.7145]], "relaxed_in": "r²SCAN", "starting_structure": "a measured one from the Crystallography Open Database"}, "ground_state": {"method": "r²SCAN", "program": "our DFT code", "energy_above_hull_meV_per_atom": 0, "magnetic_order": "none"}, "notes_on_the_results": {"notes": ["Charges from +1 to −1 were calculated, in a supercell of 80 atoms whose images lie 11.6 Å apart. There, at one mean-value k-point, away from Γ, VASP relaxed 24 defect structures with PBEsol, and then, with r²SCAN, the best at each charge that the defect held. A relaxation stops, often at its first step in the second functional, once it is predicted to gain under 4 meV more in the first or 8 meV in the second, and that gain is counted. One that runs out of steps may have up to 50 meV left. The size correction (after Kumagai and Oba) uses a static permittivity of 33 to 38 by axis. Each of two sites of O had its own search through the charges. The numbers here are for the site O1, on which the defect costs least in r²SCAN, to within 0.05 eV, at a charge of +1.", "Aligned by the mean electrostatic potential, HSE06's valence-band top lies 0.74 eV below r²SCAN's, and its conduction-band bottom 0.29 eV above r²SCAN's, whose gap is 4.28 eV with the supercell's settings. Unless it is said below, a deep level stays put while those edges move, so its depth changes by that edge's shift.", "With r²SCAN, VASP also relaxed the states that are stable or nearly so in a larger supercell, of 200 atoms whose images lie 15.4 Å apart, and corrected them likewise. That changed their energies by −0.11 eV at +1. The results include those changes, while the structures and any other state's energy are the first cell's. Counting from the valence-band top, the first cell alone gave (+1/0) shallow, under 0.01 eV from the conduction-band bottom by a hydrogen-like model. A still larger cell might move the formation energy by up to as much again, either way.", "The level (+1/0) is shallow: no deeper state of its electron was found by a search that began in PBEsol, and a hydrogen-like model with a calculated band mass of 0.7 free-electron masses binds it by under 0.01 eV.", "At a charge of +1, it has 2 Zr at 2.48 Å, 3 Sr at 2.70 to 3.15 Å and 2 O at 3.02 Å, where O had 2 Zr at 2.10 Å, 3 Sr at 2.52 to 3.24 Å and 2 O at 3.00 Å, and lies 0.3 Å off the site.", "At a charge of −1 the extra electrons spread widely from each of the search's usual starting structures that settled in PBEsol, whose conduction band lies too low. So four distorted starting structures were relaxed again at a k-point where that band lies 0.23 eV higher. None gave a settled structure with those electrons localised in the gap. A DX centre isn't ruled out.", "The levels on the other site are only for information, and are from r²SCAN's energies in the first supercell, counted from HSE06's valence-band top. On O2 it costs 0.03 eV more in mid-gap, and has (+1/0) shallow, under 0.01 eV from the conduction-band bottom by a hydrogen-like model.", "Cl₂ and O₂ are taken as no richer than at 1000 K and 1 bar, and all else is at 0 K. With the Fermi level less than 2.17 eV above the valence-band top its energy is below zero, so it would form until it had pushed the Fermi level back. The supercell's shape and volume were held, and the strain around this Cl reaches its images, so the formation energies may be too high or too low."]}, "run_times": {"this_property": ["Our DFT code, r²SCAN single point (20 atoms, 36 k-points): 6 s on 4 vCPUs (Intel Xeon 6975P-C).", "Our DFT code, HSE06 single point with band energies (20 atoms, 24 k-points, bands at 7 k-points): 3.4 min on 16 vCPUs (Intel Xeon).", "Our DFT code, r²SCAN single point with band energies (20 atoms, 64 k-points, bands at 4 k-points): 8 s on 4 vCPUs (AMD EPYC 9R45).", "Our DFT code, r²SCAN DFPT Γ-point phonons, permittivity and Born charges with their ground state (20 atoms, 36 k-points, further k-points of its own for the field's response): 36 s on 16 vCPUs (Intel Xeon).", "pydefect, finite-size charge corrections, 29 runs: 1 to 3 s each on 4 vCPUs, summing to 59 s.", "Its runs, timed or not, include those on the perfect crystal, and any on an element, but not those behind its hull of competing phases."]}}